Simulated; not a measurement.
{"material": "amorphous Si₆₉Zn₃₁ oxide", "nominal_atomic_percent": {"O": 62.83, "Si": 25.65, "Zn": 11.52}, "how_its_cells_were_made": "The learned potential PET-MAD-S 1.6 cooled 6 melts of about 101 atoms (starting temperature 3900 to 4500 K) at 85 to 99 K/ps, with its pressure corrected to DFT's, to 45% of their starting temperature, and then to 300 K in a few ps. VASP, in r²SCAN+rVV10 without spin, then relaxed each glass's atoms and volume at 0 K. Springs kept the hot anions from pairing. So fast a quench leaves more disorder than a real glass has, and the composition may really crystallise or unmix.", "cell": "Number 2 of 6. One cell's values scatter about the glass's.", "atoms_in_the_cell": {"O": 63, "Si": 26, "Zn": 11}, "structure": {"method": "A learned potential's quench, last relaxed in r²SCAN+rVV10 by our DFT code.", "cubic_cell_side_angstrom": 11.178, "positions_angstrom": {"O": [[5.74, 3.57, 10.76], [5.89, 5.77, 1.06], [6.75, 4.18, 7.64], [10.61, 4.96, 0.71], [4.19, 5.57, 10.24], [7.92, 9.34, 0.34], [6.75, 6.49, 3.47], [0.89, 10.45, 7.28], [8.66, 6.38, 1.7], [4.19, 2.57, 1.51], [6.67, 1.65, 8.62], [0.05, 0.65, 9.28], [1.81, 4.28, 5.75], [11.16, 2.4, 4.96], [10.72, 2.39, 2.37], [8.72, 1.82, 4.02], [1.52, 0.81, 1.95], [5.54, 8.78, 5.24], [7.9, 6.62, 7.28], [4.28, 6.97, 2.84], [9.45, 2.38, 8.26], [3.35, 9.87, 0.66], [3.57, 2.19, 10.12], [11.11, 4.75, 3.91], [1.42, 3.21, 0.67], [2.53, 4.12, 8.65], [1.22, 9.48, 3.06], [6.79, 5.8, 9.74], [6.53, 0.34, 4.26], [4.52, 0.04, 5.92], [2.4, 10.57, 9.46], [5.96, 9.66, 2.11], [4.49, 2.81, 7.7], [2.18, 1.55, 7.98], [8.69, 3.08, 10.7], [0.09, 6.55, 7.82], [6.23, 9.74, 7.45], [10.27, 8.89, 6.12], [4.08, 8.57, 9.62], [1.64, 8.31, 10.66], [10.94, 10.11, 1.06], [4.49, 2.0, 4.11], [1.59, 5.55, 10.55], [0.75, 7.05, 4.9], [8.21, 8.68, 2.96], [8.63, 0.2, 9.72], [11.14, 6.92, 2.31], [10.28, 9.07, 8.81], [5.74, 1.02, 0.02], [10.32, 7.51, 11.07], [11.12, 3.67, 9.71], [9.52, 11.12, 7.34], [9.03, 4.92, 8.76], [3.67, 8.98, 7.09], [10.71, 0.12, 3.6], [5.09, 4.43, 3.18], [6.59, 2.33, 2.56], [2.71, 6.73, 8.38], [8.04, 0.08, 2.14], [6.29, 2.12, 6.06], [5.2, 6.91, 7.72], [1.88, 3.12, 3.29], [9.36, 6.69, 4.22]], "Si": [[0.48, 10.77, 2.35], [0.61, 4.31, 11.0], [8.22, 7.07, 3.09], [2.8, 5.49, 9.46], [7.54, 5.41, 8.35], [1.42, 0.22, 8.51], [2.87, 9.34, 10.41], [1.15, 2.39, 2.03], [4.96, 9.74, 6.43], [10.54, 9.83, 7.4], [7.49, 1.14, 3.23], [4.77, 2.33, 0.0], [3.18, 2.64, 8.6], [9.52, 3.53, 9.43], [5.06, 2.87, 2.86], [10.94, 6.33, 3.87], [5.69, 5.21, 10.75], [5.41, 1.14, 5.12], [7.58, 9.71, 1.83], [5.43, 5.91, 2.61], [10.29, 1.69, 3.78], [3.99, 7.79, 8.19], [6.09, 2.71, 7.56], [0.98, 3.65, 4.56], [9.72, 0.86, 8.69], [10.12, 6.44, 1.04]], "Zn": [[7.47, 1.7, 10.55], [0.42, 8.96, 4.71], [5.11, 8.53, 3.4], [1.27, 5.8, 6.63], [0.97, 8.46, 1.28], [6.48, 7.64, 6.55], [0.3, 7.5, 9.44], [7.19, 10.99, 8.38], [5.01, 10.62, 0.79], [9.64, 9.55, 10.75], [9.72, 7.13, 6.99]]}}, "density": {"method": "The volume that VASP's r²SCAN+rVV10 gave after the learned potential's quench.", "known_error": "It was 4% from the measured density (root mean square) in 45 oxide glasses and dense films.", "g_per_cm3": 2.92}, "thermal_conductivity": {"method": "Calculated by the harmonic theory of Allen and Feldman, in r²SCAN+rVV10 without spin, by our plane-wave PAW DFT code. That relaxed the cell's atoms again at its volume, to 0.003 eV/Å, and found its force constants by perturbation theory, at 500 eV and Γ. They were interpolated to 4×4×4 wavevectors, with the long-ranged forces of the Born charges. A mode's diffusivity sums its couplings to the others by the heat flux, and we gave that sum's delta function a Gaussian's standard deviation of 1.4 meV, which is four spacings of the lower half of the modes. The modes have Bose–Einstein statistics, and the structure is frozen at every temperature. Anharmonicity, the long free paths of sound waves, any electrons' heat and a film's interfaces are left out.", "known_error": "It usually reads low, and it failed its check on films. For about 55 bulk oxide glasses at room temperature, it gave a median 0.8 of the measured value, and 0.65 to 1.1 for eight in ten. About a quarter of those were measured as diffusivities, which we multiplied by our own heat capacities. For 19 oxide and nitride films the median was 0.8 too, but that range was 0.5 to 1.6, and it predicted the changes between one laboratory's films no better than assuming none. In–Zn and In–Ga–Zn oxides read 0.45 to 0.75, and no oxide of Hf or Zr could be checked. Other temperatures are nearly unchecked, and the cold values can be much lower still, as Si₃N₄'s was at 100 K.", "at_300_k_w_per_m_k": 0.65, "along_x_y_and_z_at_300_k_w_per_m_k": [0.605, 0.801, 0.544], "by_temperature_w_per_m_k": {"100 K": 0.36, "150 K": 0.473, "200 K": 0.55, "250 K": 0.607, "300 K": 0.65, "400 K": 0.711, "500 K": 0.75, "600 K": 0.775}}, "dielectric_response": {"method": "Perturbation theory in r²SCAN+rVV10 by our DFT code, on a shifted 2×2×2 mesh, with the ions' part from the harmonic modes at Γ. One soft mode can dominate that part in a cell.", "known_error": "These weren't themselves checked against measurements. In 356 oxide cells both constants were a median 2% above those of a method in VASP, whose static constant erred by about 25% against measured oxides. That one was 1.6 to 1.8 times too high for five of nine films with much La or Zr, and only 0.4 to 0.6 of the four highest measured constants, those of Nb₂O₅, SrTa₂O₆, LaLuO₃ and a bismuth borate.", "electronic_dielectric_constant": 2.45, "static_dielectric_constant": 5.76, "mean_born_charges_e": {"O": -1.64, "Si": 3.13, "Zn": 1.98}}, "run_times": ["r²SCAN+rVV10 relaxation, perturbation theory with a field and Allen–Feldman sums in our DFT code (100 atoms): 546 s on 16 vCPUs (AMD EPYC)."]}